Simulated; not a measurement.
{"formula": "Cu2MoSe4", "space_group": "I-42m", "property": "Seebeck coefficient against doping and temperature", "of": {"carriers": "electrons"}, "method": {"name": "Boltzmann equation at a constant relaxation time, on HSE06's bands with spin–orbit coupling, as our own script fitted them to its levels and r²SCAN's", "program": "The DFT code and BoltzTraP2 26.3.1", "known_error": "In our tests on 16 doped crystals with gaps under 1 eV in r²SCAN, it missed 66 measured coefficients by 20 μV/K in the median, and nine in ten by under 70."}, "notes": ["BoltzTraP2 interpolated the bands from 160 k-points that symmetry leaves distinct, and misses further points near the edges by about 2 meV.", "Each mass is that of one parabolic band with as many electrons and the same conductivity or Seebeck coefficient.", "The values without an axis are for grains of all orientations side by side.", "While one sign of carrier conducts, the coefficient depends on how the relaxation time changes with energy, and not on its length. The second set of values has scattering in proportion to the density of states, which in doped crystals missed measurements by more, nearly always falling short, and sometimes had the wrong sign.", "Doping only moves the Fermi level in the static crystal's bands, which is crude at 10²¹ per cm³. Phonon drag and polarons are left out, and whether the crystal can be so doped or so heated isn't calculated.", "The remaining notes are on the crystal's structure and ground state.", "r²SCAN+rVV10 puts Cu's and Ag's filled d levels too high, so such a compound's gap is typically 0.6 to 1.1 eV too narrow, and can close."], "caution": "Some of these results are doubtful; see the notes after them.", "values": {"net_doping_per_cm3": [1e+18, 1e+19, 1e+20, 1e+21], "seebeck_coefficient_microvolt_per_K": {"300 K": [-616, -419, -234, -89], "600 K": [-729, -531, -336, -160], "900 K": [-782, -587, -390, -201]}, "seebeck_coefficient_with_scattering_by_density_of_states_microvolt_per_K": {"300 K": [-524, -328, -148, -43], "600 K": [-640, -442, -249, -86], "900 K": [-697, -508, -312, -130]}, "seebeck_coefficient_by_axis_microvolt_per_K": {"a": {"300 K": [-613, -416, -232, -87], "600 K": [-724, -526, -330, -152], "900 K": [-774, -580, -382, -192]}, "c": {"300 K": [-629, -432, -241, -98], "600 K": [-751, -553, -358, -187], "900 K": [-808, -613, -416, -226]}}, "conductivity_over_relaxation_time_1e18_per_ohm_m_s": {"300 K": [0.018, 0.18, 1.7, 14], "600 K": [0.014, 0.14, 1.4, 12], "900 K": [0.011, 0.11, 1.1, 10]}, "conductivity_over_relaxation_time_by_axis_1e18_per_ohm_m_s": {"a": {"300 K": [0.022, 0.22, 2.1, 17], "600 K": [0.017, 0.17, 1.7, 14], "900 K": [0.013, 0.13, 1.3, 11]}, "c": {"300 K": [0.0094, 0.095, 0.95, 8.3], "600 K": [0.0086, 0.086, 0.85, 8.0], "900 K": [0.0077, 0.076, 0.76, 7.3]}}, "undoped_seebeck_coefficient_microvolt_per_K": {"900 K": 365}, "undoped_seebeck_coefficient_with_scattering_by_density_of_states_microvolt_per_K": {"900 K": 664}, "undoped_seebeck_coefficient_by_axis_microvolt_per_K": {"a": {"900 K": 394}, "c": {"900 K": 247}}, "undoped_conductivity_over_relaxation_time_1e18_per_ohm_m_s": {"900 K": 0.00099}, "undoped_conductivity_over_relaxation_time_by_axis_1e18_per_ohm_m_s": {"a": {"900 K": 0.0012}, "c": {"900 K": 0.0006}}, "undoped_carriers_of_each_sign_per_cm3": {"900 K": 2.7e+16}, "fermi_level_above_the_conduction_band_bottom_eV": {"300 K": [-0.11, -0.05, 0.01, 0.12], "600 K": [-0.3, -0.18, -0.06, 0.09], "900 K": [-0.52, -0.34, -0.16, 0.04]}, "conductivity_mass_in_electron_masses": {"300 K": [1.6, 1.6, 1.6, 2.0], "600 K": [2.0, 2.0, 2.0, 2.3], "900 K": [2.5, 2.5, 2.5, 2.8]}, "seebeck_mass_in_electron_masses": {"300 K": [2.6, 2.6, 2.8, 3.2], "600 K": [3.1, 3.1, 3.1, 3.4], "900 K": [3.2, 3.2, 3.2, 3.2]}, "highest_power_factor_over_relaxation_time_1e10_W_per_m_K2_s": {"300 K": 13, "600 K": 31, "900 K": 41}, "doping_at_that_power_factor_per_cm3": {"300 K": 5e+20, "600 K": 1e+21, "900 K": 1e+21}, "seebeck_coefficient_at_that_power_factor_microvolt_per_K": {"300 K": -132, "600 K": -160, "900 K": -201}, "gap_of_these_bands_eV": 1.51}, "structure": {"cell": {"a": 5.502, "c": 10.731}, "sites": [["Cu", "4c", 0, 0.5, 0], ["Mo", "2a", 0, 0, 0], ["Se", "8i", 0.2442, 0.2442, 0.1309]], "relaxed_in": "r²SCAN+rVV10", "starting_structure": "a calculated one, made by putting other elements into a structure from the Materials Project or the Crystallography Open Database and relaxing it with the learned potential PET-OMat"}, "ground_state": {"method": "r²SCAN+rVV10", "program": "dft", "energy_above_hull_meV_per_atom": 37, "magnetic_order": "none"}, "notes_on_the_results": {"notes": ["The bands are r²SCAN's, corrected by a fit to HSE06's own levels at 36 k-points. Near the edges the fit misses a point that is left out of it by about 5 meV, on average.", "The bands have a gap of 1.51 eV, against a gap of 1.00 eV in r²SCAN with spin–orbit coupling.", "Within 0.3 eV of their bottom, the conduction bands have minima at the zone-boundary point k = (0, 0, 1) (one valley), at the zone-boundary point k = (0, 0, 1) (one valley, 0.03 eV higher) and at a point near k = (0.36, 0.36, 0) (4 valleys, in one spin–orbit branch, 0.23 eV higher). Here k is in the reciprocal axes of the conventional cell. Valleys with a barrier of under 15 meV between them count as one. Where the coupling parts the spins, a valley that is named for a point may lie beside it.", "The undoped values hang on the gap, and the coefficient above all on the assumption that electrons and holes have the same relaxation time. At 900 K they hold only for a perfect crystal, since a real one's defects can outnumber so few carriers. At 300 and 600 K the gap is too wide for the sums to give them.", "The highest power factor is sought among the dopings of 10¹⁷ to 10²¹ per cm³ that give the coefficient the carriers' own sign, and leave the Fermi level within 0.5 eV of the gap. At 600 and 900 K it is still rising at one of those limits."]}, "run_times": {"this_property": ["r²SCAN single point, 2 runs (7 atoms): 8 s (75 k-points) and 15 s (245 k-points) on 4 vCPUs (AMD EPYC).", "r²SCAN single point with band energies, 2 runs (7 atoms, 75 k-points): 12 s (bands at 31 k-points) and 20 s (bands at 63 k-points) on 4 vCPUs (AMD EPYC).", "r²SCAN+SOC single point with band energies, 4 runs (7 atoms, 75 k-points): from 12 s (bands at 31 k-points) to 24 s (bands at 100 k-points) on 16 vCPUs, summing to 65 s.", "r²SCAN+SOC single point with band energies, 2 runs (7 atoms, 75 k-points): 23 s (bands at 6 k-points) and 27 s (bands at 7 k-points) on 4 vCPUs (Intel Xeon).", "Gaussian-process model of a hybrid's correction to the bands, 3 runs: 2 s each on 4 vCPUs (AMD EPYC), summing to 6 s.", "HSE06+SOC single point with band energies, 2 runs (7 atoms, 3×3×3 k-mesh, light settings): 82 s (bands at 12 k-points) and 1.9 min (bands at 18 k-points) on 16 vCPUs (AMD EPYC).", "BoltzTraP2, band interpolation and Boltzmann transport (7 atoms, 16 bands, 160 irreducible k-points): 8 s on 4 vCPUs (AMD EPYC).", "BoltzTraP2, band interpolation and search for valleys (7 atoms, 16 bands, 160 irreducible k-points): 3 s on 4 vCPUs (AMD EPYC).", "Together these used 79 vCPU-minutes."]}}